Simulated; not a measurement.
{"formula": "KMgScS3", "space_group": "P2_1/m", "property": "relaxed structure and formation energy", "method": {"name": "r²SCAN+rVV10", "program": "dft"}, "notes": ["A learned potential took the relaxation's first steps, and DFT finished it. No distortion of lower symmetry was looked for, except any that an order of spins or orbitals brings, so the crystal may be unstable against one.", "The hull is built from a list of measured and predicted phases of these elements, in the same method. Most of those were relaxed by a learned potential and then loosely by DFT, which in a few left the potential's cell as it was.", "In our tests the cohesive energies of 22 transition metals missed by 0.4 eV per atom on average, and a compound carries its elements' errors in proportion.", "A label such as S1 counts that element's sites, in the structure's order.", "Our list of phases has no other structure of this formula, so none was compared.", "The gap in r²SCAN+rVV10 is typically 20 to 30% too narrow, by our tests."], "structure": {"cell": {"a": 8.344, "b": 3.911, "c": 9.393, "beta": 108.13}, "sites": [["K", "2e", 0.2176, 0.25, 0.2366], ["Mg", "2e", 0.09, 0.25, 0.6151], ["Sc", "2e", 0.6667, 0.25, 0.1246], ["S", "2e", 0.1223, 0.25, 0.8736], ["S", "2e", 0.5284, 0.25, 0.8487], ["S", "2e", 0.7883, 0.25, 0.4558]], "relaxed_in": "r²SCAN+rVV10", "before_relaxation": {"source": "a calculated one from the Open Quantum Materials Database", "space_group": "P2_1/m", "cell": {"a": 8.507, "b": 3.929, "c": 9.522, "beta": 108.96}, "sites": [["K", "2e", 0.2139, 0.25, 0.2317], ["Mg", "2e", 0.0917, 0.25, 0.614], ["Sc", "2e", 0.6646, 0.25, 0.1253], ["S", "2e", 0.127, 0.25, 0.8716], ["S", "2e", 0.5285, 0.25, 0.8502], ["S", "2e", 0.7898, 0.25, 0.4573]]}}, "values": {"formation_energy_eV_per_atom": -1.829, "energy_above_hull_meV_per_atom": 108, "cohesive_energy_eV_per_atom": 4.53, "band_gap_eV": 2.53, "gap_is_direct": true, "least_direct_gap_eV": 2.53, "density_g_per_cm3": 2.33, "volume_Å3_per_atom": 24.28, "magnetic_order": "none", "dimensions_of_bonding": 3, "is_polar": false, "nearest_neighbours_Å": {"Mg–S": 2.36, "Sc–S": 2.49, "K–S": 3.16}, "neighbours": {"K": "7 S at 3.16 to 3.50 Å", "Mg": "4 S (1 at 2.36, 2 at 2.39 and 1 at 2.50 Å) [MgS₄ tetrahedron, angles 106 to 113°]", "Sc": "6 S (5 at 2.49 to 2.63 and 1 at 2.96 Å) [ScS₆ octahedron, uneven bonds, angles 83 to 97°]", "S1": "1 Mg at 2.36 Å, 2 Sc at 2.63 Å and 3 K (1 at 3.25 and 2 at 3.33 Å)", "S2": "3 Sc (1 at 2.49 and 2 at 2.61 Å) and 2 K at 3.16 Å", "S3": "3 Mg (2 at 2.39 and 1 at 2.50 Å), 1 Sc at 2.96 Å and 2 K at 3.50 Å"}, "shortest_distances_of_other_pairs_Å": {"Mg–Mg": 2.96, "Mg–Sc": 3.29, "Sc–Sc": 3.6, "K–Mg": 3.82, "K–K": 3.91}, "lowest_mixture_of_other_formulas": [{"formula": "KScS2", "space_group": "R-3m", "share_of_atoms": 0.667, "formation_energy_eV_per_atom": -2.056}, {"formula": "MgS", "space_group": "Fm-3m", "share_of_atoms": 0.333, "formation_energy_eV_per_atom": -1.699, "structure_is_from": "the Materials Project"}], "energy_above_that_mixture_meV_per_atom": 108}, "notes_on_the_results": {"notes": ["Through its 4 S, Mg shares edges with 2 Mg and 2 Sc, and corners with 2 Mg (Mg–S–Mg 110°) and 1 Sc. Through its 6 S, Sc shares edges with 2 Mg and 4 Sc, and a corner with 1 Mg. That count leaves out K.", "The formation energy is relative to bcc K, hcp Mg, hcp Sc (ferromagnetic in r²SCAN+rVV10, unlike the real metal; the moments lower that metal by about 40 meV per Sc atom) and orthorhombic S₈.", "No moments survive from a start with parallel spins.", "The band gap is direct, at Γ."], "on_the_method": {"known_error": "On compounds with a large volume per atom in our tests, it missed measured formation enthalpies by 0.06 eV per atom and volumes by 1.7% on average. Its competing phases and elements may have used any of our builds. Put on one zero, their energies agreed within 0.13 meV per atom in nine of ten, but about one magnetic run in fifty ended in another state."}}, "run_times": {"relaxation_and_ground_state": ["The learned potential PET-MAD, first guess at the structure, which DFT may not use (12 atoms): 16 s on 4 vCPUs (AMD EPYC).", "r²SCAN+rVV10 single point (12 atoms, 36 k-points, spin-polarised): 19 s on 4 vCPUs (Intel Xeon).", "r²SCAN+rVV10 single point (12 atoms, 144 k-points): 7 s on 16 vCPUs (Intel Xeon).", "r²SCAN+rVV10 relaxation (12 atoms, 36 k-points, 6 steps): 12 s on 16 vCPUs (Intel Xeon).", "r²SCAN+rVV10 single point with band energies (12 atoms, 36 k-points, bands at 88 k-points): 8 s on 16 vCPUs (Intel Xeon).", "r²SCAN+rVV10 single point with band energies (12 atoms, 36 k-points, bands at 12 k-points): 11 s on 4 vCPUs (Intel Xeon).", "Together these used 10 vCPU-minutes."]}}